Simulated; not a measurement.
{"formula": "Sc5Ru2", "space_group": "C2/c", "property": "Mössbauer parameters", "of": {"nucleus": "99Ru"}, "method": {"name": "r²SCAN", "program": "dft", "known_error": "In our tests its isomer shifts missed 11 measured ones by 0.06 mm/s on average, of a range of 1.9."}, "notes": ["The parameters are for atoms at rest. Velocities are for the γ ray of 89.4 keV. The coupling is eQVzz, for the excited level's tabulated quadrupole moment Q of +231 mb (Stone, IAEA, INDC(NDS)-0833, 2021).", "The isomer shift is against Ru metal, from the density at the nucleus by a straight line that is fitted to the measured shifts of 11 sites. Four of those are complex ions, which we calculated in salts of our own choice. We haven't compared this nucleus's calculated couplings with measured ones."], "values": {"sites": {"Ru": {"isomer_shift_mm_per_s": 0.38, "quadrupole_coupling_mm_per_s": 0.49, "Vzz_1e21_V_per_m2": 6.37, "asymmetry": 0.25, "Vzz_axis": "at 18° to its shortest bond (to Sc)"}}}, "structure": {"cell": {"a": 14.612, "b": 5.851, "c": 6.879, "beta": 97.41}, "sites": [["Sc", "4e", 0, 0.0868, 0.25], ["Sc", "8f", 0.0931, 0.3802, 0.9149], ["Sc", "8f", 0.2179, 0.0773, 0.3169], ["Ru", "8f", 0.1106, 0.2121, 0.5781]], "relaxed_in": "r²SCAN", "starting_structure": "a calculated one from the Alexandria database"}, "ground_state": {"method": "r²SCAN", "program": "dft", "energy_above_hull_meV_per_atom": 39, "magnetic_order": "none"}, "notes_on_the_results": {"notes": ["By Löwdin's projections, Ru's d orbitals hold 7.73 electrons, and dxy + dx²−y² − (dxz + dyz)/2 − dz² is −0.01, with z along the axis of Vzz. These counts move charge from anions to cations, so they compare only between sites with like neighbours, and to about 0.03 electron. A positive imbalance makes Vzz more positive, but uneven p orbitals, which aren't counted, often outweigh it."]}, "run_times": {"this_property": ["r²SCAN single point with electric field gradients, 2 runs (14 atoms): 17 s (360 k-points) and 36 s (750 k-points) on 16 vCPUs (AMD EPYC).", "r²SCAN single point (14 atoms, 360 k-points): 23 s on 16 vCPUs (AMD EPYC).", "Together these used 20 vCPU-minutes."]}}